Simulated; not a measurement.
{"material": "ZrCu₅ on GaN(0001)", "family": "contacts to nitride semiconductors", "design": {"semiconductor": "GaN", "face": "(0001)", "contact": "ZrCu5"}, "name": "ZrCu₅ on GaN(0001)", "semiconductor": "GaN", "semiconductor_face": "(0001)", "contact": "ZrCu5", "contact_structure": "relaxed from COD 1524372", "contact_space_group": "F-43m", "spin": "none, so any magnetic order is left out", "terminating_element": null, "segregated_element": null, "method": "Periodic cells of alternating semiconductor and contact, each with two interfaces and its own orientation of the contact, which takes the strain. The learned potential PET-MAD chose each cell's endings and arrangement. Our DFT code then relaxed all but the semiconductor's middle in r²SCAN (PAW, 480 eV). A barrier joins r²SCAN's Fermi level to the bulk's HSE06 band edges through the electrostatic potential in that middle, with spin–orbit coupling in the valence edge. It is the named face's, and the interface energy is the mean of that face's and the opposite one's. The interface energy is against the bulk semiconductor and the strained contact, whose strain energy is the learned potential's, at the chemical potentials given, which are in the middle of any range that is left free, and against the pure element for any added atoms. That with no reservoir has each cell at the potentials that favour it least, of those that the two crystals allow. A relaxation has settled once its forces are under 0.12 eV/Å and the next step promises under 0.03 eV, or once they are under 0.35 eV/Å and two steps have gained under 0.03 eV.", "check_against_measurements": {"summary": "This method failed its comparison with measurements on such contacts. Against published electron barriers of 13 contacts on GaN and AlN, it was 1.16 eV off (root mean square), though studies of n-type and p-type layers differ by more than that among themselves. Within one study, the difference between two contacts was 1.00 eV off, which is worse than the 0.42 eV of predicting none. AlGaN₂, BN, most compounds and interface energies are unchecked. That comparison came before the search was made to favour stoichiometric faces, and a rerun of most of its cases was still worse than predicting none. The calculated gaps of GaN and AlN are 3.15 and 5.61 eV, against a measured 3.43 (Liu et al., MRS Proceedings) and 6.02 (Physical Review B 82, 075208, 2010). So these values are this method's, and aren't known to be a real contact's.", "properties": {}}, "notes": ["with one cell, the barrier is that of the arrangement found, and another search could give a different one", "on this polar face the barrier is rough, as the potential's slope in the semiconductor's middle is followed in a straight line to the face", "every interface is clean and at 0 K; the search lets the outer 3 to 4 Å of each crystal mix, which for a reactive metal can take up most or all of the contact, as that may be only 11 Å thick", "the search is short and can miss the lowest arrangement, and the barriers have no image lowering or band bending", "the k-mesh is shifted to leave out the zone's centre, so states at a band's very edge aren't sampled; a negative barrier means that the Fermi level lies in the band, and its size is rough", "VASP supplied the band edges' small steps from the k-mesh to the true extrema, and the spin–orbit shift", "in choosing the cells, any more or less N than a stoichiometric face has was priced at whichever end of the semiconductor's range of chemical potentials favours it least", "the search could add or remove outer atoms, so the element that meets the contact needn't be the one that usually ends this face"], "electron_barrier_eV": 0.74, "hole_barrier_eV": 2.42, "hse06_band_gap_eV": 3.15, "interface_energy_J_per_m2": 0.35, "interface_energy_with_no_reservoir_J_per_m2": 0.84, "values_are": "means over the cells", "cells_without_a_result": 0, "barrier_standard_error_eV": 0.27, "barrier_standard_error_is": "from the 0.27 eV by which such a contact's cells usually scatter", "chemical_potentials_against_the_elements_eV": {"Ga": -0.65, "N": -0.65, "Zr": -0.41, "Cu": -0.08}, "cells": [{"contact_face": "(111)", "contact_strains_percent": [0.9, 0.9], "area_angstrom2": 61.6, "formula": "Cu45Ga59N63Zr12", "electron_barrier_eV": 0.74, "hole_barrier_eV": 2.42, "interface_energy_J_per_m2": 0.35, "rough_electron_barrier_at_the_opposite_face_eV": 0.41, "k_mesh": [4, 4, 1], "largest_force_eV_per_angstrom": 0.035, "relaxation_settled": true, "thickest_mixed_layer_angstrom": 0.4, "contact_atoms": 57, "contact_atoms_over_3.6_angstrom_from_the_semiconductors": 36, "structure_from_the_learned_potential": {"lattice_angstrom": [[-1.594, 8.284, 0.0], [-6.377, -5.523, 0.0], [-1.908, -1.815, 35.672]], "species": ["Cu", "Cu", "Cu", "Cu", "Cu", "Cu", "Cu", "Cu", "Cu", "Cu", "Cu", "Cu", "Cu", "Cu", "Cu", "Zr", "Zr", "N", "N", "N", "N", "N", "N", "N", "Zr", "Ga", "Ga", "Ga", "Ga", "Ga", "Ga", "N", "N", "N", "N", "N", "N", "N", "Ga", "Ga", "Ga", "Ga", "Ga", "Ga", "Ga", "N", "N", "N", "N", "N", "N", "N", "Ga", "Ga", "Ga", "Ga", "Ga", "Ga", "Ga", "N", "N", "N", "N", "N", "N", "N", "Ga", "Ga", "Ga", "Ga", "Ga", "Ga", "Ga", "N", "N", "N", "N", "N", "N", "N", "Ga", "Ga", "Ga", "Ga", "Ga", "Ga", "Ga", "N", "N", "N", "N", "N", "N", "N", "Ga", "Ga", "Ga", "Ga", "Ga", "Ga", "Ga", "N", "N", "N", "N", "N", "N", "N", "Ga", "Ga", "Ga", "Ga", "Ga", "Ga", "Ga", "N", "N", "N", "N", "N", "N", "N", "Ga", "Ga", "Ga", "Ga", "Ga", "Ga", "Ga", "Ga", "N", "N", "N", "N", "N", "N", "N", "Ga", "Ga", "Ga", "Zr", "Zr", "Zr", "Cu", "Cu", "Cu", "Cu", "Cu", "Cu", "Cu", "Cu", "Cu", "Cu", "Cu", "Cu", "Cu", "Cu", "Cu", "Zr", "Zr", "Zr", "Cu", "Cu", "Cu", "Cu", "Cu", "Cu", "Cu", "Cu", "Cu", "Cu", "Cu", "Cu", "Cu", "Cu", "Cu", "Zr", "Zr", "Zr"], "cartesian_positions_angstrom": [[-4.738, -2.35, -14.742], [-3.943, -0.003, -14.706], [-6.375, -0.485, -14.686], [-5.489, -4.643, -14.68], [-1.547, 0.403, -14.651], [-2.312, 4.577, -14.608], [-4.729, 4.126, -14.582], [-1.539, 6.833, -14.594], [-3.106, 2.239, -14.551], [-2.381, -1.906, -13.557], [-5.473, 1.879, -13.553], [-0.777, 2.686, -13.46], [-4.626, -3.573, -12.68], [-0.13, 0.08, -12.661], [-2.823, 0.542, -12.631], [-5.152, -0.905, -12.393], [-3.336, 3.724, -12.192], [-1.794, 2.884, -10.885], [-3.202, 5.418, -10.803], [-4.71, -2.618, -10.798], [-4.748, 2.83, -10.773], [-1.6, 8.126, -10.736], [-3.24, -0.014, -10.729], [-6.256, -0.068, -10.712], [-6.449, -3.671, -10.326], [-6.32, 1.808, -10.183], [-1.638, -1.014, -10.181], [-1.539, 4.69, -10.061], [-3.252, 1.793, -10.018], [-4.82, 4.655, -9.984], [-4.709, -0.877, -9.788], [-6.353, 1.835, -8.188], [-1.605, -0.941, -8.183], [-6.382, -3.667, -8.175], [-1.584, 4.62, -8.132], [-3.183, 1.837, -8.102], [-4.799, 4.609, -8.083], [-4.766, -0.921, -7.946], [-1.591, 8.264, -7.53], [-1.591, 2.778, -7.46], [-4.794, 2.75, -7.455], [-3.187, 5.535, -7.455], [-6.393, 0.038, -7.424], [-3.126, 0.003, -7.407], [-4.804, -2.792, -7.397], [-4.788, -2.771, -5.486], [-6.382, 0.01, -5.502], [-3.171, 0.004, -5.491], [-4.784, 2.76, -5.522], [0.001, -0.003, -5.567], [-1.592, 2.766, -5.528], [-3.186, 5.522, -5.523], [-6.385, -3.695, -4.862], [-1.594, 4.603, -4.856], [-4.781, -0.916, -4.857], [-6.382, 1.852, -4.859], [-1.578, -0.922, -4.857], [-3.186, 1.848, -4.856], [-4.777, 4.599, -4.855], [-6.377, -3.682, -2.917], [-1.594, 4.602, -2.917], [-4.783, -0.92, -2.917], [-6.377, 1.841, -2.917], [-1.594, -0.92, -2.917], [-3.188, 1.841, -2.917], [-4.783, 4.602, -2.917], [-4.783, -2.761, -2.277], [-6.377, 0.0, -2.277], [-3.188, 0.0, -2.277], [-4.783, 2.761, -2.277], [0.0, 0.0, -2.277], [-1.594, 2.761, -2.277], [-3.188, 5.522, -2.277], [-4.783, -2.761, -0.32], [-6.377, 0.0, -0.32], [-3.188, 0.0, -0.32], [-4.783, 2.761, -0.32], [0.0, 0.0, -0.32], [-1.594, 2.761, -0.32], [-3.188, 5.522, -0.32], [-6.377, -3.682, 0.32], [-1.594, 4.602, 0.32], [-4.783, -0.92, 0.32], [-6.377, 1.841, 0.32], [-1.594, -0.92, 0.32], [-3.188, 1.841, 0.32], [-4.783, 4.602, 0.32], [-6.377, -3.682, 2.277], [-1.594, 4.602, 2.277], [-4.783, -0.92, 2.277], [-6.377, 1.841, 2.277], [-1.594, -0.92, 2.277], [-3.188, 1.841, 2.277], [-4.783, 4.602, 2.277], [-4.783, -2.761, 2.917], [-6.377, 0.0, 2.917], [-3.188, 0.0, 2.917], [-4.783, 2.761, 2.917], [0.0, 0.0, 2.917], [-1.594, 2.761, 2.917], [-3.188, 5.522, 2.917], [-4.787, -2.766, 4.879], [-6.38, 0.004, 4.879], [-3.185, -0.003, 4.879], [-4.783, 2.759, 4.879], [-0.002, -0.001, 4.88], [-1.594, 2.761, 4.879], [-3.191, 5.522, 4.879], [-6.382, -3.685, 5.505], [-1.596, 4.602, 5.499], [-4.783, -0.921, 5.487], [-6.378, 1.846, 5.504], [-1.591, -0.923, 5.505], [-3.187, 1.84, 5.498], [-4.784, 4.6, 5.499], [-4.785, -0.923, 7.446], [-4.79, 4.597, 7.465], [-1.598, 4.606, 7.464], [-6.382, 1.853, 7.479], [-6.389, -3.691, 7.48], [-1.585, -0.926, 7.481], [-3.184, 1.837, 7.465], [-4.771, 2.758, 8.087], [-3.193, -0.007, 8.068], [-1.602, 2.772, 8.091], [-6.374, 0.0, 8.062], [-0.003, -0.0, 8.112], [-4.789, -2.758, 8.067], [-3.199, 5.51, 8.089], [-3.152, 1.819, 10.831], [-6.366, -0.021, 10.009], [-4.724, 2.756, 10.049], [-4.78, -2.742, 10.015], [-3.218, -0.006, 10.016], [-3.225, 5.465, 10.053], [-1.627, 2.814, 10.054], [-0.005, 0.001, 10.148], [-4.79, -0.922, 10.783], [-1.6, 4.649, 10.831], [-4.827, 4.572, 10.827], [-6.272, 1.794, 11.02], [-1.692, -0.994, 11.024], [-6.397, -3.559, 11.036], [-6.207, -0.722, 12.999], [-4.271, -2.278, 13.008], [-3.894, 0.176, 13.006], [-2.854, 2.322, 13.19], [-4.53, 4.027, 13.181], [-2.212, 4.631, 13.188], [-1.418, 6.856, 13.23], [-6.855, 3.606, 13.239], [-1.324, 0.522, 13.244], [-5.329, 1.846, 14.688], [-6.933, -2.807, 14.673], [-3.701, 6.417, 14.688], [-5.83, 4.645, 15.103], [-7.382, -0.06, 15.098], [-2.742, 0.873, 15.109], [-3.192, 3.66, 15.645], [-4.788, -0.942, 15.515], [-7.976, 2.74, 15.619], [-1.596, 1.812, 17.066], [-4.775, 5.517, 17.081], [-6.366, 0.904, 17.078], [-7.165, -1.42, 17.062], [-2.402, -0.499, 17.075], [-5.585, 3.19, 17.084], [-5.593, -3.235, 17.057], [-2.395, 5.968, 17.066], [-4.015, 1.352, 17.101], [-3.194, 3.654, 18.571], [-4.79, -0.944, 18.515], [-7.981, 2.743, 18.55], [-6.914, -2.775, 19.001], [-3.714, 6.421, 19.032], [-5.334, 1.807, 19.067], [-5.829, 4.582, 19.478], [-7.451, -0.016, 19.479], [-2.678, 0.902, 19.504]]}, "structure_relaxed_in_r2scan": {"lattice_angstrom": [[-1.594, 8.284, 0.0], [-6.377, -5.523, 0.0], [-1.875, -1.806, 35.652]], "species": ["Cu", "Cu", "Cu", "Cu", "Cu", "Cu", "Cu", "Cu", "Cu", "Cu", "Cu", "Cu", "Cu", "Cu", "Cu", "Zr", "Zr", "N", "N", "N", "N", "N", "N", "N", "Zr", "Ga", "Ga", "Ga", "Ga", "Ga", "Ga", "N", "N", "N", "N", "N", "N", "N", "Ga", "Ga", "Ga", "Ga", "Ga", "Ga", "Ga", "N", "N", "N", "N", "N", "N", "N", "Ga", "Ga", "Ga", "Ga", "Ga", "Ga", "Ga", "N", "N", "N", "N", "N", "N", "N", "Ga", "Ga", "Ga", "Ga", "Ga", "Ga", "Ga", "N", "N", "N", "N", "N", "N", "N", "Ga", "Ga", "Ga", "Ga", "Ga", "Ga", "Ga", "N", "N", "N", "N", "N", "N", "N", "Ga", "Ga", "Ga", "Ga", "Ga", "Ga", "Ga", "N", "N", "N", "N", "N", "N", "N", "Ga", "Ga", "Ga", "Ga", "Ga", "Ga", "Ga", "N", "N", "N", "N", "N", "N", "N", "Ga", "Ga", "Ga", "Ga", "Ga", "Ga", "Ga", "Ga", "N", "N", "N", "N", "N", "N", "N", "Ga", "Ga", "Ga", "Zr", "Zr", "Zr", "Cu", "Cu", "Cu", "Cu", "Cu", "Cu", "Cu", "Cu", "Cu", "Cu", "Cu", "Cu", "Cu", "Cu", "Cu", "Zr", "Zr", "Zr", "Cu", "Cu", "Cu", "Cu", "Cu", "Cu", "Cu", "Cu", "Cu", "Cu", "Cu", "Cu", "Cu", "Cu", "Cu", "Zr", "Zr", "Zr"], "cartesian_positions_angstrom": [[-4.794, -2.358, -14.77], [-3.976, -0.001, -14.738], [-6.431, -0.463, -14.741], [-5.529, -4.632, -14.687], [-1.589, 0.396, -14.639], [-2.347, 4.575, -14.62], [-4.775, 4.12, -14.579], [-1.583, 6.837, -14.555], [-3.142, 2.236, -14.576], [-2.481, -1.917, -13.539], [-5.49, 1.871, -13.559], [-0.792, 2.665, -13.484], [-4.617, -3.517, -12.668], [-0.135, 0.123, -12.644], [-2.902, 0.543, -12.635], [-5.218, -0.886, -12.5], [-3.364, 3.722, -12.258], [-1.82, 2.896, -10.822], [-3.214, 5.421, -10.776], [-4.704, -2.631, -10.718], [-4.76, 2.826, -10.732], [-1.601, 8.131, -10.711], [-3.217, 0.015, -10.695], [-6.256, -0.083, -10.708], [-6.462, -3.656, -10.38], [-6.322, 1.794, -10.2], [-1.642, -1.016, -10.197], [-1.556, 4.694, -10.068], [-3.258, 1.816, -10.007], [-4.813, 4.64, -9.98], [-4.699, -0.879, -9.837], [-6.358, 1.835, -8.168], [-1.606, -0.943, -8.163], [-6.387, -3.672, -8.17], [-1.583, 4.618, -8.107], [-3.185, 1.84, -8.068], [-4.796, 4.606, -8.056], [-4.767, -0.922, -7.964], [-1.594, 8.268, -7.546], [-1.588, 2.775, -7.47], [-4.797, 2.749, -7.459], [-3.184, 5.532, -7.462], [-6.386, 0.032, -7.442], [-3.138, -0.002, -7.423], [-4.809, -2.788, -7.423], [-4.79, -2.77, -5.486], [-6.379, 0.008, -5.497], [-3.173, 0.0, -5.484], [-4.785, 2.759, -5.507], [0.002, -0.002, -5.555], [-1.59, 2.765, -5.515], [-3.186, 5.522, -5.509], [-6.384, -3.695, -4.871], [-1.593, 4.603, -4.866], [-4.781, -0.918, -4.868], [-6.383, 1.849, -4.87], [-1.578, -0.921, -4.868], [-3.186, 1.846, -4.868], [-4.78, 4.6, -4.867], [-6.377, -3.682, -2.917], [-1.594, 4.602, -2.917], [-4.783, -0.92, -2.917], [-6.377, 1.841, -2.917], [-1.594, -0.92, -2.917], [-3.188, 1.841, -2.917], [-4.783, 4.602, -2.917], [-4.783, -2.761, -2.277], [-6.377, 0.0, -2.277], [-3.188, 0.0, -2.277], [-4.783, 2.761, -2.277], [0.0, 0.0, -2.277], [-1.594, 2.761, -2.277], [-3.188, 5.522, -2.277], [-4.783, -2.761, -0.32], [-6.377, 0.0, -0.32], [-3.188, 0.0, -0.32], [-4.783, 2.761, -0.32], [0.0, 0.0, -0.32], [-1.594, 2.761, -0.32], [-3.188, 5.522, -0.32], [-6.377, -3.682, 0.32], [-1.594, 4.602, 0.32], [-4.783, -0.92, 0.32], [-6.377, 1.841, 0.32], [-1.594, -0.92, 0.32], [-3.188, 1.841, 0.32], [-4.783, 4.602, 0.32], [-6.377, -3.682, 2.277], [-1.594, 4.602, 2.277], [-4.783, -0.92, 2.277], [-6.377, 1.841, 2.277], [-1.594, -0.92, 2.277], [-3.188, 1.841, 2.277], [-4.783, 4.602, 2.277], [-4.783, -2.761, 2.917], [-6.377, 0.0, 2.917], [-3.188, 0.0, 2.917], [-4.783, 2.761, 2.917], [0.0, 0.0, 2.917], [-1.594, 2.761, 2.917], [-3.188, 5.522, 2.917], [-4.787, -2.767, 4.869], [-6.381, 0.004, 4.869], [-3.184, -0.001, 4.869], [-4.784, 2.76, 4.868], [-0.001, -0.001, 4.869], [-1.595, 2.762, 4.869], [-3.191, 5.522, 4.868], [-6.384, -3.686, 5.514], [-1.598, 4.602, 5.507], [-4.784, -0.921, 5.492], [-6.38, 1.846, 5.514], [-1.59, -0.923, 5.513], [-3.189, 1.842, 5.506], [-4.784, 4.6, 5.506], [-4.785, -0.922, 7.433], [-4.786, 4.598, 7.456], [-1.601, 4.604, 7.459], [-6.38, 1.852, 7.472], [-6.391, -3.689, 7.47], [-1.586, -0.928, 7.469], [-3.188, 1.841, 7.456], [-4.771, 2.762, 8.106], [-3.195, -0.005, 8.075], [-1.606, 2.772, 8.107], [-6.373, -0.004, 8.077], [-0.004, -0.001, 8.127], [-4.787, -2.757, 8.076], [-3.198, 5.51, 8.11], [-3.162, 1.811, 10.858], [-6.371, -0.021, 10.002], [-4.735, 2.771, 10.051], [-4.778, -2.751, 10.0], [-3.207, 0.002, 9.998], [-3.213, 5.475, 10.055], [-1.636, 2.801, 10.051], [-0.008, -0.001, 10.127], [-4.783, -0.926, 10.84], [-1.592, 4.646, 10.861], [-4.833, 4.585, 10.862], [-6.273, 1.791, 11.017], [-1.708, -0.994, 11.039], [-6.397, -3.56, 11.03], [-6.185, -0.685, 13.001], [-4.279, -2.274, 12.991], [-3.859, 0.163, 12.997], [-2.818, 2.32, 13.182], [-4.524, 4.033, 13.191], [-2.185, 4.646, 13.19], [-1.372, 6.876, 13.222], [-6.849, 3.623, 13.215], [-1.299, 0.514, 13.235], [-5.29, 1.842, 14.614], [-6.888, -2.782, 14.607], [-3.694, 6.416, 14.623], [-5.843, 4.666, 15.089], [-7.357, -0.05, 15.09], [-2.724, 0.863, 15.093], [-3.154, 3.654, 15.61], [-4.767, -0.943, 15.543], [-7.936, 2.745, 15.621], [-1.58, 1.819, 17.033], [-4.755, 5.512, 17.056], [-6.349, 0.922, 17.06], [-7.153, -1.415, 17.037], [-2.392, -0.503, 17.056], [-5.572, 3.195, 17.051], [-5.575, -3.221, 17.045], [-2.383, 5.972, 17.023], [-4.001, 1.358, 17.065], [-3.211, 3.668, 18.535], [-4.789, -0.931, 18.527], [-7.989, 2.743, 18.554], [-6.91, -2.773, 18.972], [-3.704, 6.409, 19.022], [-5.334, 1.828, 19.046], [-5.828, 4.592, 19.454], [-7.433, -0.013, 19.433], [-2.691, 0.906, 19.442]]}}], "notes_on_the_results": {"notes": ["the search could add or remove atoms at the chemical potentials given, as if from a reservoir, and the interface energy includes what that gained; had the two crystals been their only source, with pure elements left over, the same cells would give 0.84 J/m², or less if those elements reacted in turn"]}, "run_times": ["structure search with the learned potential PET-MAD (179 atoms): 1,183 s on 16 vCPUs (AMD EPYC).", "r²SCAN relaxation in our DFT code (179 atoms): 439 s on 16 vCPUs (AMD EPYC).", "r²SCAN single point in our DFT code (179 atoms): 1,526 s on 16 vCPUs (AMD EPYC)."]}